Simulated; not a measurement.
{"material": "MoSi₂N₄ on BiTeI", "family": "stacked monolayers of unlike semiconductors", "design": {"first": "BiTeI", "second": "MoSi2N4"}, "what": "The band offsets of one monolayer on another. The barrier for an electron is the second sheet's conduction edge less the first's, and for a hole the first's valence edge less the second's. Where a sheet's two faces are of different elements, the one named last faces the other sheet. A polar sheet's free structure may be given either way up. No sheet's stability was tested. Structures are Cartesian, in Å.", "method": "The programs are VASP 6.6.1 (our patched build r9) and our DFT code, both without spin polarisation. Each free sheet is relaxed in r²SCAN+rVV10 in VASP, within its structure type, after a rough relaxation in PBEsol. Its band edges against the vacuum are from HSE06 in VASP, plus a shift by spin–orbit coupling. Its r²SCAN edges, which are given for comparison, are also VASP's, without the coupling. For BiTeI, the spin–orbit shift is the difference between HSE06's bands with and without the coupling, in our DFT code. That sheet's bands are then interpolated onto a finer k-mesh, with the help of r²SCAN's bands with the coupling, also from our DFT code. The rise in the vacuum level across BiTeI is from HSE06 in VASP, plus what the coupling adds to it in our DFT code's HSE06. For MoSi₂N₄, the spin–orbit shift is from r²SCAN in VASP. A slightly strained common cell gives the spacing, the binding and the dipole that joining makes, which is added to the offsets. The stack is relaxed in r²SCAN+rVV10 in VASP, with no dipole correction. Its binding and dipole are from single points in r²SCAN+rVV10 in our DFT code, with a dipole correction and without spin–orbit coupling. The common cell stands for a twisted or incommensurate stack, on which the spacing and binding depend. The sheets' mixing of states and screening of each other are left out, as are excitons, and an alloy is one ordered cell. The check against measurements used only VASP, with spin–orbit shifts from r²SCAN, so the steps in our DFT code are untested against measurement.", "check_against_measurements": {"summary": "No barrier for electrons was scored against a measurement in this family. Five between dichalcogenides of Mo, W or Pt were missed by 0.07 eV on average (Baranowski 2017, Li 2021, Catanzaro 2023, Zhao 2024, Zhang 2025). The one that was found for another sheet, from MoS₂ into BN, is converted from two measurements for holes that disagree (Xing 2020, Huberich 2026), and the calculation is 1.3 eV under their mean. The barrier for holes failed its check, mostly through doubtful measurements that it missed by up to 2.8 eV, as from WSe₂ into SnS₂ (Zribi 2019). It was 0.4 to 0.5 eV too small into BN from three dichalcogenides (Ulstrup 2019, Sushko 2020, Magorrian 2022), and 0.4 too large from MoSe₂ into PbI₂ (Xiao 2020). From WS₂ into GaS it is 0.97 eV, against 0.58 for stoichiometric GaS and 0.92 for a sulphur-poor film (Lu 2021). The least change below is a guess from those misses. No binding energy was checked.", "properties": {"barrier for electrons": {"bar": "unchecked", "least_change_taken_as_resolved": "0.6 eV"}}, "failed": {"barrier for holes": "an error in a change of 1.12 eV, against a bar of 0.35 and 1.07 for predicting no change, mostly through three doubtful measurements among nine"}}, "caution": "Some of these results are doubtful; see the notes after them.", "first": {"name": "BiTeI", "formula": "BiTeI", "structure_type": "octahedra, like CdI₂", "edges_against_the_facing_vacuum_eV": {"r2SCAN": {"valence": -6.195, "conduction": -4.311}, "HSE06": {"valence": -6.44, "conduction": -4.316}, "HSE06_with_spin_orbit_shift": {"valence": -6.296, "conduction": -5.323}}, "edges_in_this_cell's_zone": ["0.24 Å⁻¹ from Γ", "0.07 Å⁻¹ from Γ"], "gap_eV": 0.974, "least_direct_gap_eV": 1.144, "vacuum_rise_from_far_to_facing_side_eV": 0.572, "before_relaxing": {"symbols": ["I", "Bi", "Te"], "cell": [[4.3043, 0.0, 0.0], [-2.15215, 3.727633, 0.0], [0.0, 0.0, 17.378938]], "positions": [[0.0, 2.485089, 7.0], [0.0, 0.0, 8.698362], [2.15215, 1.242544, 10.378938]]}, "relaxed": {"symbols": ["I", "Bi", "Te"], "cell": [[4.355657, 0.0, 0.0], [-2.177829, 3.77211, 0.0], [0.0, 0.0, 17.788384]], "positions": [[-0.0, 2.51474, 7.0], [-0.0, 0.0, 9.077752], [2.177829, 1.25737, 10.788384]]}}, "second": {"name": "MoSi2N4", "formula": "MoSi2N4", "structure_type": "seven planes, like MoSi₂N₄", "edges_against_the_facing_vacuum_eV": {"r2SCAN": {"valence": -5.444, "conduction": -3.516}, "HSE06": {"valence": -5.892, "conduction": -3.493}, "HSE06_with_spin_orbit_shift": {"valence": -5.893, "conduction": -3.497}}, "edges_in_this_cell's_zone": ["Γ", "K"], "gap_eV": 2.396, "least_direct_gap_eV": 2.538, "vacuum_rise_from_far_to_facing_side_eV": -0.0, "before_relaxing": {"symbols": ["N", "Si", "N", "Mo", "N", "Si", "N"], "cell": [[2.9484, 0.0, 0.0], [-1.4742, 2.553389, 0.0], [0.0, 0.0, 21.283563]], "positions": [[1.4742, 0.85113, 7.0], [0.0, 1.70226, 7.643982], [0.0, 1.70226, 9.463982], [0.0, 0.0, 10.641782], [0.0, 1.70226, 11.819581], [0.0, 1.70226, 13.639581], [1.4742, 0.85113, 14.283563]]}, "relaxed": {"symbols": ["N", "Si", "N", "Mo", "N", "Si", "N"], "cell": [[2.891217, 0.0, 0.0], [-1.445609, 2.503867, 0.0], [0.0, 0.0, 20.957404]], "positions": [[1.445609, 0.834622, 7.0], [0.0, 1.669245, 7.495911], [0.0, 1.669245, 9.231317], [0.0, -0.0, 10.478702], [0.0, 1.669245, 11.726088], [0.0, 1.669245, 13.461494], [1.445609, 0.834622, 13.957404]]}}, "alignment": "type II, with electrons in BiTeI and holes in MoSi₂N₄, 0.65 eV apart", "barriers_from_first_into_second_eV": {"electron": 1.742, "hole": -0.32}, "stack": {"principal_strains": [[0.007, 0.007], [-0.0069, -0.0069]], "spacing_A": 3.508, "rigid_binding_meV_per_A2": 13.71, "rise_of_second_sheet_by_the_dipole_eV": -0.083, "before_relaxing": {"symbols": ["I", "Bi", "Te", "I", "Bi", "Te", "I", "Bi", "Te", "N", "Si", "N", "Mo", "N", "Si", "N", "N", "Si", "N", "Mo", "N", "Si", "N", "N", "Si", "N", "Mo", "N", "Si", "N", "N", "Si", "N", "Mo", "N", "Si", "N", "N", "Si", "N", "Mo", "N", "Si", "N", "N", "Si", "N", "Mo", "N", "Si", "N", "N", "Si", "N", "Mo", "N", "Si", "N"], "cell": [[7.597012, 0.0, 0.0], [3.798505, 6.579206, 0.0], [0.0, 0.0, 28.075788]], "positions": [[6.330843, 2.193069, 10.788384], [7.597011, 4.386137, 8.710632], [5.064673, 4.386138, 7.0], [2.532337, 0.0, 10.788384], [3.798506, 2.193069, 8.710632], [1.266168, 2.193069, 7.0], [2.532337, 4.386138, 10.788384], [0.0, 0.0, 8.710632], [5.064674, 0.0, 7.0], [7.364367, 6.122616, 21.075788], [7.907011, 4.556137, 20.579877], [7.907011, 4.556137, 18.844471], [8.992299, 5.80932, 17.597086], [7.907011, 4.556137, 16.3497], [7.907011, 4.556137, 14.614294], [7.364367, 6.122616, 14.118384], [6.821724, 3.302956, 21.075788], [7.364367, 1.736478, 20.579877], [7.364367, 1.736478, 18.844471], [8.449655, 2.98966, 17.597086], [7.364367, 1.736478, 16.3497], [7.364367, 1.736478, 14.614294], [6.821724, 3.302956, 14.118384], [4.651149, 5.182729, 21.075788], [5.193792, 3.616251, 20.579877], [5.193792, 3.616251, 18.844471], [6.27908, 4.869433, 17.597086], [5.193792, 3.616251, 16.3497], [5.193792, 3.616251, 14.614294], [4.651149, 5.182729, 14.118384], [4.108505, 2.363069, 21.075788], [4.651149, 0.796591, 20.579877], [4.651149, 0.796591, 18.844471], [5.736437, 2.049773, 17.597086], [4.651149, 0.796591, 16.3497], [4.651149, 0.796591, 14.614294], [4.108505, 2.363069, 14.118384], [9.534942, 4.242843, 21.075788], [2.480574, 2.676364, 20.579877], [2.480574, 2.676364, 18.844471], [3.565862, 3.929546, 17.597086], [2.480574, 2.676364, 16.3497], [2.480574, 2.676364, 14.614294], [9.534942, 4.242843, 14.118384], [1.395287, 1.423183, 21.075788], [5.736436, 6.435911, 20.579877], [5.736436, 6.435911, 18.844471], [3.023218, 1.109887, 17.597086], [5.736436, 6.435911, 16.3497], [5.736436, 6.435911, 14.614294], [1.395287, 1.423183, 14.118384], [6.27908, 0.483296, 21.075788], [10.620229, 5.496024, 20.579877], [10.620229, 5.496024, 18.844471], [0.31, 0.17, 17.597086], [10.620229, 5.496024, 16.3497], [10.620229, 5.496024, 14.614294], [6.27908, 0.483296, 14.118384]]}, "relaxed": {"symbols": ["I", "Bi", "Te", "I", "Bi", "Te", "I", "Bi", "Te", "N", "Si", "N", "Mo", "N", "Si", "N", "N", "Si", "N", "Mo", "N", "Si", "N", "N", "Si", "N", "Mo", "N", "Si", "N", "N", "Si", "N", "Mo", "N", "Si", "N", "N", "Si", "N", "Mo", "N", "Si", "N", "N", "Si", "N", "Mo", "N", "Si", "N", "N", "Si", "N", "Mo", "N", "Si", "N"], "cell": [[7.597012, 0.0, 0.0], [3.798505, 6.579206, 0.0], [0.0, 0.0, 28.252363]], "positions": [[6.330351, 2.192473, 10.774712], [7.59691, 4.386134, 8.700221], [5.064993, 4.385805, 7.0002], [2.531129, 0.000285, 10.774311], [3.798626, 2.193567, 8.700345], [8.863318, 2.193685, 7.000076], [10.131049, 4.386614, 10.772813], [3.4e-05, -0.000306, 8.701879], [5.064243, -0.000133, 7.0], [7.364259, 6.1223, 21.251931], [7.907038, 4.556166, 20.748606], [7.907354, 4.555999, 19.016546], [8.99233, 5.809405, 17.764603], [7.906579, 4.556126, 16.515071], [7.906639, 4.556081, 14.783671], [7.365198, 6.121801, 14.283514], [6.821813, 3.30289, 21.252282], [7.364459, 1.736474, 20.748973], [7.364134, 1.736616, 19.016556], [8.449627, 2.989587, 17.7647], [7.364464, 1.736475, 16.513553], [7.364398, 1.736513, 14.780625], [6.822063, 3.304079, 14.283041], [4.651103, 5.182756, 21.251195], [5.193879, 3.616352, 20.748621], [5.193706, 3.616482, 19.01656], [6.278949, 4.869488, 17.76468], [5.193671, 3.616146, 16.513442], [5.193449, 3.616074, 14.780638], [4.650944, 5.182405, 14.278381], [4.108589, 2.362818, 21.251207], [4.650784, 0.796168, 20.748688], [4.651167, 0.796588, 19.016406], [5.73644, 2.049949, 17.764736], [4.651356, 0.796928, 16.513706], [4.651351, 0.796128, 14.781279], [4.10846, 2.362444, 14.278082], [9.535205, 4.242999, 21.252363], [2.480984, 2.676444, 20.748944], [2.480446, 2.676154, 19.016486], [3.565877, 3.929548, 17.764595], [2.480886, 2.676196, 16.51394], [2.480882, 2.676328, 14.781562], [9.534003, 4.242897, 14.287208], [1.395265, 1.423239, 21.2518], [5.736467, 6.436009, 20.748616], [5.736793, 6.435863, 19.016258], [3.023215, 1.109904, 17.764569], [5.735851, 6.436282, 16.513371], [5.7362, 6.435822, 14.780556], [1.395263, 1.423744, 14.280234], [6.27889, 0.483271, 21.251647], [10.620038, 5.496205, 20.748599], [10.619978, 5.496158, 19.016394], [0.309938, 0.17008, 17.764592], [10.620715, 5.496071, 16.513934], [10.620644, 5.496215, 14.781449], [6.279068, 0.482859, 14.280298]]}}, "notes_on_the_results": {"warnings": ["One barrier is too near zero for this method to settle the type of alignment.", "MoSi₂N₄ isn't polar when free, but distorts in the stack. By our DFT code's single point on that sheet alone, the vacuum level then rises by 0.03 eV across it (4% of the smaller gap), from the first sheet's side to the second's. The dipole and the barriers leave that step out. It may be an artefact of relaxing a polar stack with no dipole correction."]}, "run_times": ["HSE06 bands of a free sheet in our DFT code, on 12×12 k-points (3 atoms): 35 s on 16 vCPUs (Intel Xeon).", "HSE06 bands of a free sheet with spin–orbit coupling in our DFT code, on 12×12 k-points (3 atoms): 598 s on 16 vCPUs (Intel Xeon).", "r²SCAN bands of a free sheet with spin–orbit coupling in our DFT code, on 24×24 k-points (3 atoms): 79 s on 16 vCPUs (Intel Xeon).", "single point in r²SCAN+rVV10, in our DFT code, 3 runs (9 to 58 atoms): 13 to 31 s each on 8 vCPUs (AMD EPYC)."]}